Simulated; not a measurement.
{"title": "A matched pair for the selective deposition of Mo: Mo(cht)(CO)₃, with Hacac as the inhibitor, on TiN(100) and on SiO₂", "precursor": "Mo(cht)(CO)₃ [tricarbonyl(cycloheptatriene)molybdenum]", "inhibitor": "Hacac [acetylacetone (enol)]", "co-reactant": "H₂ [hydrogen]", "series": ["Selective deposition: each precursor, after Hacac [acetylacetone (enol)], on two surfaces. The first is bare TiN(100), and the second is amorphous SiO₂ with 4.1 OH per nm²", "Selective deposition: Mo(cht)(CO)₃ [tricarbonyl(cycloheptatriene)molybdenum], after each inhibitor, on two surfaces. The first is bare TiN(100), and the second is amorphous SiO₂ with 4.1 OH per nm²"], "method": "Plane-wave PAW DFT, on periodic slabs. Learned potentials quenched any glass and proposed the poses and paths, and r²SCAN+rVV10 refined the lowest, so it gives the structures, bond lengths and charges. The other functionals' energies are single points on those structures, with hybrids only where the slab has a gap. A lower pose or path may exist, and only a few sorts of first reaction were searched. On a layer those were up to three sorts at what is left of the surface, and one attack on the inhibitor.", "known_errors": "Such calculations failed our test of whether they predict a measured selectivity. A kinetic rule, which we fixed beforehand, turned their energies into a call of growth on one surface, on the other, or with no selectivity. It was right for 22 of 50 published cases (44%), where always saying “no selectivity” is right for 25. Of the 25 selective cases it got 6 and had 3 backwards, and it called 9 of the other 25 selective. Where all the functionals agreed it was right for 19 of 38. On 24 further cases it got 11, as does that same guess. This tests the slabs, the energies and that rule together, and says nothing of any one energy's accuracy. The simpler comparisons of rates that are given here weren't tested themselves, and neither they nor the methods' agreement should be read as a forecast of whether or where a film grows. Each surface is one small, ideal patch, which is taken to stay as it is. A rate is that of the most reactive site that was found, however scarce, so a face with few such sites can seem as reactive as one with many. Steps, grain boundaries, dirt, later reactions, the precursor's decomposition in the gas and the growth of nuclei are left out, so a ratio of first steps' rates isn't a film's selectivity. This method's transition states missed our check against measurements: r²SCAN+rVV10 put 18 of 19, mostly of small molecules on silicon and metals, lower against the gas than experiments do, and was off by 0.38 eV on average (76% of their mean size, or 3.7 decades in a rate at 250 °C), and rev-vdW-DF2 by 0.30 eV (59%). A second check judged r²SCAN+rVV10's mean errors by pass marks that we fixed beforehand. Its measurements are mostly of small molecules, and its desorptions mostly of weakly bound ones, near 200 K. The 55 free-energy barriers to desorption from metals were 22% off, mostly too high, which passes, but is no better than guessing one value for all (rev-vdW-DF2 was 30% off, mostly too low, and misses). Without Au and Ag r²SCAN+rVV10's error is 32%, which would miss. The 31 on bare oxides and graphite were 18% off, which passes (rev-vdW-DF2 was 29% off, and misses). The 20 prefactors of desorption were 1.5 decades off, mostly too high, which only just passes, but is no better than guessing one value for all. The 16 free-energy barriers to a first reaction on metals were 26% off, mostly too low, which misses (rev-vdW-DF2 was 26% off, mostly too low, and misses). The 14 free-energy barriers to a layer's decomposition on metals were 51% off, mostly too high, which misses, and is no better than guessing one value for all (rev-vdW-DF2 was 50% off, and misses). The worst was four times too high, in a perfect layer that left its fragments no free site, and 3 more layers gave no value. The 10 chances that a precursor reacts at a collision were 4.2 decades off, too high in 8, which misses, and is no better than guessing one value for all (rev-vdW-DF2 was 4.0 decades off, too high in 8, and misses). About half of those references are our estimates from the dose that saturates a face, whereas the calculation is for its best site. The 12 chances that H₂ or CH₄ reacts at a collision with a metal were 1.6 decades off, too high in 12, which passes (rev-vdW-DF2 was 1.0 decades off, too high in 10, and passes). The 43 full layers' densities were 27% off, which misses. On metals the outcome was right for 42 of 43 molecules that react on heating, and 18 of 27 that leave whole, which misses. Another 5 of its slowest cases hadn't ended. No rate was checked for a precursor of Mo, Ru or Hf, on a native oxide, or for any precursor on a layer. The SiO₂ slab isn't in its lowest form. The values here count from the slab as it was prepared, unless they say otherwise.", "definitions": "Energies are electronic ones, in eV, with no zero-point term. A binding energy, a top and a reaction energy count from the surface and the molecule apart, and are negative where they lie lower. A reaction's top is its highest saddle, or what stands in for one, and its products may lie higher still. Its barrier is that top above the whole molecule's bound state, as it's given. No barrier was searched between that state and the gas or a path's start, so the desorption barrier is taken as the binding's size. A reaction's values are those of the site where its path was followed, and its product may lie lower at another. A table of the fastest reaction's rates takes each method's own fastest at each temperature. But on a layer each reaction's way in from the gas was followed too, and gives the top where it's the harder step. A layer's loss counts from the intact layer, with any co-reactant apart. It's that of one of the better-held molecules, so a weaker one may go sooner, and the last ones later. A method that has no value for it is given r²SCAN+rVV10's in the fates. Those and the uptakes are a freshly dosed layer's, before any co-reactant. A star marks what is bound to the surface, and ·H a molecule or ligand that has taken up a hydrogen.", "rates": {"about": "Rates are by transition-state theory, from each named method's energies on r²SCAN+rVV10's structures, with a value for each temperature. The spread is the range of the methods' logarithms. rev-vdW-DF2 and optB88-vdW are close kin, so their agreement shows little. Gases are ideal, with their translation, rigid rotation, symmetry number and spin. Calculated vibrations are r²SCAN+rVV10's harmonic ones, of the whole molecule and of the surface's light atoms that it engages. A small imaginary one counts as real, and any under 50 cm⁻¹ is raised to that. Estimated vibrations come from a rule of ours, which turns a gas's rigid motions into soft vibrations and is fitted to calculated ones, so their prefactors are only typical ones. On 919 calculated states, most of them outside that fit, it misses the free energy's thermal part by 12% on average (about 13-fold in a rate at 280 °C), and by far more with bulky ligands, so it's shifted to match a like calculated state where there is one. For a bulky precursor that is bonded or reacting on an insulator's layer, that shift instead comes from fits of ours to how tightly its structure is held, made on about 4,000 calculated states. With each face left out in turn, they miss those states' thermal part by 5% on average (about threefold in a rate at 250 °C). They're less sure in the most crowded states, and at a top that is no saddle. On a conductor's layer the same fits are used, and are less sure, since they were made on insulators. They're corrected there by half of their mean miss on the clean face, for that precursor or else for others. Every site is taken to cover 0.2 nm², to match the calculated one, to ignore its neighbours and to trap each molecule that strikes it while it's empty. Desorption follows from that by detailed balance. “At once” marks a constant over kT/h, about 10¹³ s⁻¹, where this theory fails and no spread is given. A reaction's rate is how fast an unreacted site is converted for good, if that were its only reaction. A product can fall back until its by-product leaves, or until a further step uses it up, which is assumed to take a second. Only the time that a site spends unreacted is counted, so a rate can exceed that step's. A layer's group that leaves as a molecule counts as lost only once it's in the gas. An H atom that splits off an arriving molecule on a metal is assumed not to return. The rate includes the wait for a molecule, so it can't exceed the collisions, and methods that all reach that limit may still differ on the barrier. Tunnelling, other conformers and a weakly bound molecule's free gliding are left out, so the spread isn't the whole error. These are single steps on an ideal face, and not rates of growth.", "celsius": [150, 250, 350], "pressures_Pa": {"precursor": 10, "inhibitor": 100, "co-reactant": 100}}, "surfaces": {"TiN(100)": {"is": "bare TiN(100)", "work_function_eV": {"r²SCAN+rVV10": 2.79}}, "SiO₂": {"is": "amorphous SiO₂ with 4.1 OH per nm²", "note": "This is one patch of 1.5 nm² of one glass, whose sites differ from each other and from other patches'. It has strained small rings, and hollows about 5 Å deep.", "slab's_band_edges_from_the_vacuum_eV": {"r²SCAN+rVV10": {"highest_filled": -8.15, "lowest_empty": -1.93}, "HSE06-D3(BJ)": {"highest_filled": -9.09, "lowest_empty": -1.75}}}}, "precursor_on_the_clean_surfaces": {"TiN(100)": {"cell": "1.16 nm², 104 atoms before the gas, 3×3 k-points and 540 eV", "doubts": ["Some of these results are doubtful; see the notes after them."], "whole_molecule": {"held_by": "1 bond between its Mo and the face's N and 3 bonds between its C and the face's Ti", "shortest_distances_Å": {"its Mo to the face's N": 2.1, "its C to the face's Ti": 2.57}, "its_most_stretched_bond": "Mo–C, by 92%", "bader_charge_of_the_bound_molecule_e": -1.02, "binding_energy_eV": {"r²SCAN+rVV10": -2.32, "rev-vdW-DF2": -1.86, "optB88-vdW": -2.1, "spread": "0.46 eV (20%)"}, "vibrations": "calculated", "desorption": {"log10_prefactor_per_second_at_250_C": 19.4, "log10_rate_constant_per_second": {"r²SCAN+rVV10": [-7.8, -2.6, 0.9], "rev-vdW-DF2": [-2.3, 1.9, 4.7], "optB88-vdW": [-5.2, -0.4, 2.7], "spread": [5.5, 4.5, 3.8]}}}, "fastest_reaction_by_r²SCAN+rVV10_at_250_C": {"equation": "Mo(cht)(CO)₃ → Mo(cht)(CO)₂* + CO*", "doubts": ["Its top is the highest structure on the lowest way through all that DFT's search calculated, and may be no true saddle.", "Some of these results are doubtful; see the notes after them."], "sort": "scission of its Mo–CO bond", "lengths_at_its_top_Å": {"Mo–C, parting": 2.22}, "bader_charge_of_the_gas's_atoms_at_its_end_e": -1.18, "reaction_energy_eV": {"r²SCAN+rVV10": -2.63, "rev-vdW-DF2": -2.12, "optB88-vdW": -2.36, "spread": "0.51 eV (19%)"}, "vibrations": "calculated", "log10_prefactor_per_second_at_250_C": 13.5, "notes_on_the_results": {"doubts": ["An approximate top stands in for its transition state, so its rate is rough. By r²SCAN+rVV10 at 250 °C its product mostly falls back, so its rate rests on the assumed further step, and would be higher if that is quicker.", "Its reaction energy is that of a lower form of the product, to which no way was calculated."]}}, "other_reactions": [{"equation": "Mo(cht)(CO)₃ → MoC₁₀H₈O₃*, with new covalent bonds", "r²SCAN+rVV10": {"reaction_energy_eV": -1.68}, "notes_on_the_results": {"doubts": ["At 250 °C its product mostly falls back."]}}, {"equation": "Mo(cht)(CO)₃ → C₁₀H₇MoO₃* + H*, by C–H scission, on the face's metal atoms", "r²SCAN+rVV10": {"reaction_energy_eV": -1.13}}, {"equation": "Mo(cht)(CO)₃ → C₁₀H₇MoO₃* + H*, by C–H scission, with the H going to the face's N", "doubts": ["Some of these results are doubtful; see the notes after them."], "r²SCAN+rVV10": {"reaction_energy_eV": -0.84}, "notes_on_the_results": {"doubts": ["At 250 °C its product mostly falls back.", "Its reaction energy is that of a lower form of the product, to which no way was calculated."]}}], "notes_on_the_results": {"doubts": ["The bound molecule has a bond far longer than in the gas (Mo–C, by 92%), so it's only loosely called whole. Its binding, and the barriers that count from it, are those of a molecule that has already opened or partly come apart."]}}, "SiO₂": {"doubts": ["The loss of its triene wasn't among the sorts that were searched, and might be faster than any that is given."], "whole_molecule": {"held_by": "2 hydrogen bonds between its O and the face's H", "shortest_distances_Å": {"its O to the face's H": 1.8}, "its_most_stretched_bond": "Mo–C, by 3%", "bader_charge_of_the_bound_molecule_e": 0.03, "binding_energy_eV": {"r²SCAN+rVV10": -1.15, "rev-vdW-DF2": -1.04, "optB88-vdW": -1.39, "HSE06-D3(BJ)": -1.27, "ωB97M-V": -1.16, "spread": "0.35 eV (30%)"}, "vibrations": "calculated", "desorption": {"log10_prefactor_per_second_at_250_C": 19.2, "log10_rate_constant_per_second": {"r²SCAN+rVV10": [6.8, 9.2, 10.8], "rev-vdW-DF2": [8.1, 10.3, 11.7], "optB88-vdW": [4.0, 6.9, 8.8], "HSE06-D3(BJ)": [8.0, 9.8], "ωB97M-V": [6.7, 9.1, 10.7]}}}, "fastest_reaction_by_r²SCAN+rVV10_at_250_C": {"equation": "O–H* + Mo(cht)(CO)₃ → O–Mo(CO)₃(cht·H)*", "doubts": ["Some of these results are doubtful; see the notes after them."], "sort": "addition of the face's O–H to its cht ligand and its Mo", "lengths_at_its_top_Å": {"O–H, parting": 1.39, "H–C, forming": 1.4, "Mo–O, forming": 3.32}, "bader_charge_of_the_gas's_atoms_at_its_end_e": 0.75, "reaction_energy_eV": {"r²SCAN+rVV10": -1.12, "rev-vdW-DF2": -1.01, "optB88-vdW": -1.33, "HSE06-D3(BJ)": -1.15, "ωB97M-V": -1.28, "spread": "0.32 eV (29%)"}, "vibrations": "calculated", "log10_prefactor_per_second_at_250_C": 13.8, "notes_on_the_results": {"doubts": ["By r²SCAN+rVV10 at 250 °C its product mostly falls back, so its rate rests on the assumed further step, and would be higher if that is quicker.", "A path with a saddle 0.14 eV lower was passed over, for its poorer product or its other stages."]}}, "other_reactions": [{"equation": "Mo(cht)(CO)₃ → Mo(cht)(CO)₂* + CO", "r²SCAN+rVV10": {"reaction_energy_with_the_by_product_in_the_gas_eV": 0.73}}]}}, "inhibitor_on_the_clean_surfaces": {"TiN(100)": {"cell": "1.16 nm², 104 atoms before the gas, 3×3 k-points and 540 eV", "whole_molecule": {"held_by": "2 bonds between its O and the face's Ti and 1 bond between its C and the face's Ti", "shortest_distances_Å": {"its O to the face's Ti": 1.99, "its C to the face's Ti": 2.27}, "its_most_stretched_bond": "C–O, by 14%", "bader_charge_of_the_bound_molecule_e": -1.17, "binding_energy_eV": {"r²SCAN+rVV10": -2.19, "rev-vdW-DF2": -1.7, "optB88-vdW": -1.95, "spread": "0.49 eV (22%)"}, "vibrations": "calculated", "desorption": {"log10_prefactor_per_second_at_250_C": 19.9, "log10_rate_constant_per_second": {"r²SCAN+rVV10": [-0.6, 2.7], "rev-vdW-DF2": [0.3, 4.1, 6.6], "optB88-vdW": [-2.6, 1.8, 4.7]}}}, "fastest_reaction_by_r²SCAN+rVV10_at_250_C": {"equation": "Hacac → acac* + H*, by O–H scission, with the H going to the face's N", "doubts": ["Some of these results are doubtful; see the notes after them."], "sort": "scission of its O–H bond at the face's N", "lengths_at_its_top_Å": {"O–H, parting": 1.14, "H–N, forming": 1.37}, "bader_charge_of_the_gas's_atoms_at_its_end_e": -0.5, "vibrations": "calculated", "log10_prefactor_per_second_at_250_C": 14.4, "notes_on_the_results": {"doubts": ["By r²SCAN+rVV10 at 250 °C its H could return within a second, so its rate holds only if that H is carried off."]}}, "other_reactions": [{"equation": "Hacac → C₅H₇O₂* + H*, by C–H scission, with the H going to the face's N", "notes_on_the_results": {"doubts": ["At 250 °C its product mostly falls back."]}}]}, "SiO₂": {"whole_molecule": {"held_by": "1 hydrogen bond between its O and the face's H", "shortest_distances_Å": {"its O to the face's H": 1.67}, "bader_charge_of_the_bound_molecule_e": 0.05, "binding_energy_eV": {"r²SCAN+rVV10": -1.15, "rev-vdW-DF2": -1.07, "optB88-vdW": -1.32, "HSE06-D3(BJ)": -1.18, "ωB97M-V": -1.15, "spread": "0.25 eV (22%)"}, "vibrations": "calculated", "desorption": {"log10_prefactor_per_second_at_250_C": 18.1, "log10_rate_constant_per_second": {"r²SCAN+rVV10": [5.5, 7.9, 9.5], "rev-vdW-DF2": [6.5, 8.7, 10.2], "optB88-vdW": [3.5, 6.3, 8.2], "HSE06-D3(BJ)": [7.6, 9.3], "ωB97M-V": [5.5, 7.9, 9.6]}}}, "fastest_reaction_by_r²SCAN+rVV10_at_250_C": {"equation": "OH* + Hacac → acac* + H₂O", "doubts": ["Some of these results are doubtful; see the notes after them."], "sort": "condensation of its O–H with the face's O–H group", "lengths_at_its_top_Å": {"O–H, parting": 1.37, "Si–O, parting": 1.82, "H–O, forming": 1.07, "Si–O, forming": 1.77}, "desorption_barrier_of_the_by_product_eV": {"r²SCAN+rVV10": 0.53, "rev-vdW-DF2": 0.36, "optB88-vdW": 0.45, "HSE06-D3(BJ)": 0.33, "ωB97M-V": 0.49, "spread": "0.20 eV (38%)"}, "vibrations": "calculated", "log10_prefactor_per_second_at_250_C": 11.8, "notes_on_the_results": {"doubts": ["A stretch of its way has no located saddle, and a higher one may lie there."]}}, "other_reactions": [{"equation": "Hacac → acac* + H*, by O–H scission, opening one of the face's Si–O bonds", "notes_on_the_results": {"doubts": ["At 250 °C its product mostly falls back."]}}]}}, "inhibitor_layers": {"TiN(100)": {"form": "a layer of C₅H₇O₂ from Hacac, held by O–Ti bonds (Hacac → C₅H₇O₂* + ½ H₂)", "doubts": ["Some of these results are doubtful; see the notes after them."], "molecules_in_the_cell": 6, "molecules_per_nm2": 3.4, "height_Å": 5.0, "bonds_to_the_face": {"O–Ti": {"for_each_molecule": 2.0, "mean_Å": 1.98}}, "share_of_the_face_hidden_from_above": 0.95, "widest_opening_from_above_Å": 0.7, "widest_opening_with_one_missing_Å": 2.2, "energy_of_adding_the_first_eV": {"r²SCAN+rVV10": -2.22, "rev-vdW-DF2": -1.87, "optB88-vdW": -2.12, "spread": "0.35 eV (16%)"}, "loss_by_H₂": {"equation": "C₅H₇O₂* + H₂ → Hacac + H*", "note": "In r²SCAN+rVV10 its top is crossed far faster than this, and the rate is set by the escape of what leaves.", "reaction_energy_with_the_by_product_adsorbed_eV": {"r²SCAN+rVV10": 0.97, "rev-vdW-DF2": 1.17, "optB88-vdW": 1.17, "spread": "0.20 eV (21%)"}, "reaction_energy_with_the_by_product_in_the_gas_eV": {"r²SCAN+rVV10": 2.23, "rev-vdW-DF2": 1.91, "optB88-vdW": 2.25, "spread": "0.34 eV (15%)"}, "vibrations": "calculated", "log10_rate_per_molecule_per_second": {"r²SCAN+rVV10": [-16.7, -11.6, -8.1], "rev-vdW-DF2": [-12.9, -9.2, -7.2], "optB88-vdW": [-16.9, -11.8, -8.3], "spread": [4.0, 2.6, 1.1]}}, "notes_on_the_results": {"doubts": ["The program warned of the cell with 3 molecules (density in vacuum).", "The program warned of the cell with 4 molecules (density in vacuum).", "The program warned of the cell with 5 molecules (density in vacuum).", "The program warned of the cell with 7 molecules (density in vacuum).", "The program warned of the layer with a hole (density in vacuum)."]}}, "SiO₂": {"doubts": ["Some of these results are doubtful; see the notes after them."], "molecules_in_the_cell": 1, "molecules_per_nm2": 0.7, "height_Å": 4.3, "bonds_to_the_face": {"O–Si": {"for_each_molecule": 2.0, "mean_Å": 1.82}}, "hydrogen_bonds": {"the face's O–H to its O": {"for_each_molecule": 1.0, "mean_Å": 1.97}}, "share_of_the_face_hidden_from_above": 0.24, "widest_opening_from_above_Å": 8.0, "face's_protons_left_in_the_cell": {"O–H": 7}, "energy_of_adding_the_first_eV": {"r²SCAN+rVV10": -1.19, "rev-vdW-DF2": -1.0, "optB88-vdW": -1.19, "HSE06-D3(BJ)": -1.16, "ωB97M-V": -1.25, "spread": "0.25 eV (21%)"}, "notes_on_the_results": {"doubts": ["By r²SCAN+rVV10 this form wouldn't be taken up in 100 s at 100 Pa and then stay for a second, between 100 and 300 °C, so the layer may not form.", "The layer that we call full hides 24% of the face, not counting the face's own groups, and has an opening 8.0 Å wide. One more molecule can be added, and only our criterion on its energy stops the layer there."]}}}, "precursor_on_a_full_layer": {"TiN(100)": {"cell": "1.78 nm², with 244 atoms in the slab and its layer, 2×2 k-points and a cutoff of 540 eV", "not_searched": ["The clean face's reaction Mo(cht)(CO)₃ → C₁₀H₇MoO₃* + H*, by C–H scission, with the H going to the face's N wasn't searched here.", "The clean face's reaction Mo(cht)(CO)₃ → MoC₁₀H₈O₃*, with new covalent bonds wasn't searched here."], "whole_molecule": {"held_by": "no bond or hydrogen bond, going by distances", "shortest_distances_Å": {"its H to an inhibitor's H": 2.12}, "height_of_its_Mo_above_the_undisturbed_layer's_highest_heavy_atom_Å": 3.6, "bader_charge_of_the_bound_molecule_e": -0.16, "binding_energy_eV": {"r²SCAN+rVV10": -0.62, "rev-vdW-DF2": -0.52, "optB88-vdW": -0.75, "spread": "0.23 eV (37%)"}, "vibrations": "estimated", "desorption": {"log10_prefactor_per_second_at_250_C": 17.9, "log10_rate_constant_per_second": {"r²SCAN+rVV10": [11.8, 13.0, "at once"], "rev-vdW-DF2": ["at once", "at once", "at once"], "optB88-vdW": [10.3, 11.8, 12.8]}}}}, "SiO₂": "It wasn't calculated, since this layer isn't shown to stay at any of these temperatures, by any of the methods."}, "precursor_on_a_layer_with_one_molecule_missing": {"TiN(100)": {"cell": "1.78 nm², with 230 atoms in the slab and its layer, 2×2 k-points and a cutoff of 540 eV", "not_searched": ["The clean face's reaction Mo(cht)(CO)₃ → C₁₀H₇MoO₃* + H*, by C–H scission, with the H going to the face's N wasn't searched here.", "The clean face's reaction Mo(cht)(CO)₃ → MoC₁₀H₈O₃*, with new covalent bonds wasn't searched here."], "whole_molecule": {"held_by": "bonding of its O to the face's Ti", "shortest_distances_Å": {"its O to the face's Ti": 2.2}, "height_of_its_Mo_above_the_undisturbed_layer's_highest_heavy_atom_Å": 0.3, "bader_charge_of_the_bound_molecule_e": -0.6, "binding_energy_eV": {"r²SCAN+rVV10": -0.83, "rev-vdW-DF2": -0.25, "optB88-vdW": -0.68, "spread": "0.58 eV (70%)"}, "vibrations": "estimated", "desorption": {"log10_prefactor_per_second_at_250_C": 19.4, "log10_rate_constant_per_second": {"r²SCAN+rVV10": [10.5, 12.2, "at once"], "rev-vdW-DF2": ["at once", "at once", "at once"], "optB88-vdW": [12.1, "at once", "at once"]}}}, "fastest_reaction_by_r²SCAN+rVV10_at_250_C": {"equation": "Mo(cht)(CO)₃ → Mo(cht)(CO)₂* + CO*, and then CO leaves to the gas", "sort": "scission of its Mo–CO bond", "lengths_at_its_top_Å": {"Mo–C, parting": 2.65}, "reaction_energy_with_the_by_product_in_the_gas_eV": {"r²SCAN+rVV10": 0.84, "rev-vdW-DF2": 1.32, "optB88-vdW": 0.91, "spread": "0.48 eV (57%)"}, "desorption_barrier_of_the_by_product_eV": {"r²SCAN+rVV10": 0.95, "rev-vdW-DF2": 0.85, "optB88-vdW": 0.93, "spread": "0.10 eV (11%)"}, "vibrations": "estimated", "log10_prefactor_per_second_at_250_C": 12.9}, "other_reactions": [{"equation": "Mo(cht)(CO)₃ → C₁₀H₇MoO₃* + H*, by C–H scission, on the face's metal atoms", "doubts": ["Some of these results are doubtful; see the notes after them."], "r²SCAN+rVV10": {"reaction_energy_eV": 0.4}, "notes_on_the_results": {"doubts": ["Its saddle wasn't followed down to the reactants and the products.", "Its product has a MoC₁₀H₇O₃ with no bond to the face or the layer. Whether that would stay wasn't calculated."]}}, {"equation": "[C₅H₇O₂]* + Mo(cht)(CO)₃ → [C₅H₇O₂]Mo(cht)(CO)₂* + CO, where the inhibitor's group is in square brackets", "r²SCAN+rVV10": {"reaction_energy_with_the_by_product_in_the_gas_eV": 1.31}}]}, "SiO₂": "It wasn't calculated, since this layer isn't shown to stay at any of these temperatures, by any of the methods."}, "comparison": {"about": "These are calculated steps on ideal slabs, and no forecast of whether or where a film grows, even where the methods agree. A rule that we built on such steps called 22 of 50 published cases of selective deposition rightly (44%), where always saying “no selectivity” gets 25. What follows comes from the same states as the rates above. The precursor's uptake is how often an empty site gains it for at least a second. Where the bound molecule stays that long, every collision is assumed to count, less any that a calculated saddle before that state turns back. Otherwise it's the collisions times the chance of its likeliest reaction that leaves its central atom there. It has a range where a product can fall back or carry that atom off, or where the whole molecule, if it ignored its neighbours, would fill most sites but leaves within a second, as the further step that uses that state up takes a second or no time. Where r²SCAN+rVV10 has a by-product leave within that second, its calculated exit is the further step, and gives no range. By our own criterion the inhibitor stays where a lone molecule takes the layer's form within 100 s at 100 Pa, and then can't return to the gas within a second. A form that loses an H to a metal, or an acidic one to a bare metallic nitride's N or a metal's adsorbed O (whose hop to the metal is assumed), stays instead unless it's over 0.2 eV uphill in free energy, with that H adsorbed or gone as H₂ at 0.1 Pa, and always where we lack the H's energy. The layer is then taken to be complete, unless heat removes one of its molecules, or takes one over the top of a scission on a metal (other than a β hydrogen's), within a second, which may only thin it, and the precursor then has no rate. Nor has it where a form that wouldn't last crosses such a top, or loses one of two fragments other than H, sooner than it returns to the gas. Otherwise, where no form stays the surface is taken to be clean, though a few molecules may still break there, and where only another form does, whose layer wasn't calculated, the precursor has no rate. A layer is full by our own cut-off on what a further molecule gains, and a missing molecule's site is as it was before the inhibitor came. Further bonds, cross-links and reactions of a molecule's leftover ligands are left out, and only a few sorts of loss were searched. A form that has given off a by-product is assumed not to return, though on a hydroxylated oxide it might, by taking a neighbouring OH's proton.", "the_inhibitor's_fate": {"TiN(100)": {"note": "These leave out its decomposition, which has no calculated rate.", "r²SCAN+rVV10": ["stays unless it decomposes", "stays unless it decomposes", "stays unless it decomposes"], "rev-vdW-DF2": ["stays unless it decomposes", "stays unless it decomposes", "stays unless it decomposes"], "optB88-vdW": ["stays unless it decomposes", "stays unless it decomposes", "stays unless it decomposes"]}, "SiO₂": {"r²SCAN+rVV10": ["reacts too slowly to stay", "doesn't stay", "doesn't stay"], "rev-vdW-DF2": ["reacts too slowly to stay", "doesn't stay", "doesn't stay"], "optB88-vdW": ["reacts too slowly to stay", "doesn't stay", "doesn't stay"], "HSE06-D3(BJ)": ["reacts too slowly to stay", "doesn't stay", "doesn't stay"], "ωB97M-V": ["reacts too slowly to stay", "reacts too slowly to stay", "doesn't stay"]}}, "log10_of_the_precursor's_uptake_on_TiN(100)_over_that_on_SiO₂": {"without the inhibitor": {"r²SCAN+rVV10": [6.4, "5.8 to 8.5", "5.7 to 10.0"], "rev-vdW-DF2": ["5.8 to 7.6", "5.7 to 9.6", "3.5 to 11.0"], "optB88-vdW": ["0.0 to 3.7", "2.8 to 6.5", "2.8 to 7.9"], "spread": [6.4, 3.1, 3.1]}}, "at_250_C": {"the inhibitor": "By r²SCAN+rVV10, on TiN(100) the inhibitor stays unless it decomposes, and on SiO₂ it doesn't stay. On TiN(100) the layer's form lasts only if the H that it loses is carried off. On TiN(100) no rate is given for the layer's loss by heat. On SiO₂ the inhibitor would react in about 10^3.6 s, so a longer dose or a slightly lower barrier would leave some of it.", "without the inhibitor": "By r²SCAN+rVV10, on TiN(100) the precursor binds by 2.3 eV and stays, and is assumed to be taken up at every collision, which is an upper limit, as any barrier on its way in is left out. On TiN(100) its bound state already has a bond far longer than in the gas, and so is partly reacted. On SiO₂ the precursor is taken up by reacting (O–H* + Mo(cht)(CO)₃ → O–Mo(CO)₃(cht·H)*), at about 10^-4 s⁻¹, or at about 10^-2 s⁻¹ if that product, which can fall back, is used up at once. On SiO₂ that reaction may have an easier way than the one that is given, so the rate may be too low. Its calculated uptake is at least tenfold faster on TiN(100) by all 3 methods."}}, "run_times": {"about": "Measured hours of all the calculations that this pair draws on, most of which other records share. A card is a GPU.", "programs": ["dft", "dft", "PET-MAD-S 1.6.0", "dft-python", "simple-dftd3 1.7"], "r²SCAN+rVV10": {"core_hours": 2580.54, "card_hours": 2.23}, "rev-vdW-DF2": {"core_hours": 245.68}, "optB88-vdW": {"core_hours": 230.66}, "HSE06-D3(BJ)": {"core_hours": 0.2, "card_hours": 0.09}, "ωB97M-V": {"core_hours": 0.45, "card_hours": 0.2}, "searches, and other runs": {"core_hours": 804.45, "card_hours": 0.31}}}